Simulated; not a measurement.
{"formula": "ZnSnAsP", "space_group": "I2_12_12_1", "property": "large polarons", "method": {"name": "r²SCAN, by Fröhlich's model and Feynman's solution of it, from the band masses, the Born charges and the vibrations at Γ", "program": "dft", "known_error": "In our tests on six simple semiconductors and halides, the electrons' coupling lay within 20% of the value that follows from measurements in five (listed by Devreese, arXiv:cond-mat/0004497) and was half of it in CuCl (whose measured phonon we took from memory), and holes, edges of d or f bands and compounds of Pb, Bi or Po weren't tested."}, "notes": ["Spin–orbit coupling is left out. Where an edge is made of the levels of Sn or As, other than s levels, it can change that carrier's mass severalfold, and the other values change with the mass.", "Masses are in electron masses, at the polar phonons' energy from each band edge, and α is the Fröhlich coupling. The model leaves out short-range forces, which can trap a carrier whatever its α."], "caution": "Some of these results are doubtful; see the notes after them.", "structure": {"cell": {"a": 5.738, "b": 5.765, "c": 11.557}, "sites": [["Zn", "4c", 0, 0.25, 0.1164], ["Sn", "4c", 0, 0.25, 0.6237], ["As", "4a", 0.7791, 0, 0.25], ["P", "4b", 0.25, 0.0168, 0]], "relaxed_in": "r²SCAN", "starting_structure": "a calculated one, made by putting other elements into a structure from the Materials Project or the Crystallography Open Database and relaxing it with the learned potential PET-OMat"}, "values": {"electron_frohlich_coupling": 0.064, "electron_polaron_binding_meV": 2.3, "electron_polaron_mass_m_e": 0.064, "hole_frohlich_coupling": 0.162, "hole_polaron_binding_meV": 5.8, "hole_polaron_mass_m_e": null, "mean_longitudinal_polar_phonon_meV": 36}, "ground_state": {"method": "r²SCAN", "program": "dft", "energy_above_hull_meV_per_atom": 5, "magnetic_order": "none"}, "notes_on_the_results": {"notes": ["ε∞ is 11.96 and ε₀ is 14.2, and 1/ε∞ − 1/ε₀, as a mean over directions, is 0.0132. The longitudinal polar modes that screen most lie between 28 and 41 meV.", "Electrons, at Γ: the conductivity mass is 0.063, and α uses ⟨√m⟩² = 0.060. Summed over the polar modes, α is 0.06, and with a mean phonon of 36 meV the length √(ħ/2mω) is 42.3 Å. The polaron is bound by 2.3 meV, and its mass is 0.064.", "Holes, at Γ: the conductivity mass is 0.40, and α uses ⟨√m⟩² = 0.38, over 2 bands. Summed over the polar modes, α is 0.16, and with a mean phonon of 36 meV the length √(ħ/2mω) is 16.7 Å. The polaron is bound by 5.8 meV, and its mass is 0.41. By direction and band, the masses run from about 0.096 to 0.94 or more, so one mass stands for them only roughly. By another interpolation of the bands, summed over the whole zone with any other valleys, the conductivity mass is about 0.36 instead, so the polaron's mass counts as no value.", "Each band within 0.12 eV of an edge is calculated out to 0.4 Å⁻¹ from it, and interpolated smoothly between the calculated directions. The conductivity mass is from the carriers' mean squared speed in those bands, by Boltzmann's weights. Their kT is set to two fifths of the phonons' energy, so that a parabolic band's current would be carried at that energy.", "For the coupling and the range of masses, a band is taken as a parabola in each direction, which understates α and the polaron's mass where it flattens further out. Where it doesn't reach the phonons' energy, the parabola is fitted where it comes nearest to that, and is rough. In the coupling, a split-off band counts by its Boltzmann factor at 300 K, or is left out if it's over 0.04 eV away and flat in some direction. A polaron's mass is the conductivity mass times the factor that Feynman's whole solution gives for the ellipsoid that best fits its band.", "With so narrow a calculated gap, ε∞ and a light band's mass can be far off, and the polarons' values with them.", "The remaining notes are on the crystal's structure and ground state.", "At its size, the gap in r²SCAN is typically 20 to 40% too narrow, by our tests, and can be under half the real one."]}, "run_times": {"this_property": ["r²SCAN DFPT Γ-point phonons, permittivity and Born charges with their ground state (8 atoms, 200 k-points, 4,400-point k-mesh for the field's response in a reduced basis): 23 min on 32 vCPUs (Intel Xeon).", "r²SCAN single point with band energies (8 atoms, 128 k-points, bands at 56 k-points): 30 s on 4 vCPUs (AMD EPYC).", "Together these used 12 vCPU-hours."]}}